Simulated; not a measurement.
{"formula": "YMg7", "space_group": "I4/mmm", "property": "plasma frequency and Fermi velocity", "method": {"name": "r²SCAN", "program": "The DFT code and BoltzTraP2 26.3.1", "known_error": "In our tests on 28 metals, its plasma frequencies missed the measured ones by 13% in the median and were mostly too high, most of all in the magnets Fe and FeSn, at 1.7 and 2.6 times the measured."}, "notes": ["BoltzTraP2 interpolated the bands from 264 irreducible k-points. The sums over the Fermi surface are at 300 K, without spin–orbit coupling. The plasma frequency is Drude's, unscreened. All electrons are taken to have one mean free path λ, which isn't calculated. Correlations that make electrons heavier are left out."], "caution": "The crystal's structure or ground state is in some doubt; see the notes after the results.", "structure": {"cell": {"a": 4.598, "c": 18.148}, "sites": [["Y", "2a", 0, 0, 0], ["Mg", "2b", 0, 0, 0.5], ["Mg", "4e", 0, 0, 0.2453], ["Mg", "8g", 0, 0.5, 0.1305]], "relaxed_in": "r²SCAN", "starting_structure": "a calculated one from the Alexandria database"}, "values": {"plasma_frequency_eV": 5.33, "rms_fermi_velocity_1e5_m_per_s": 7.39, "resistivity_times_mean_free_path_1e-16_ohm_m2": 13.6, "lowest_plasma_frequency_eV": 4.15, "highest_plasma_frequency_eV": 5.83, "resistivity_times_mean_free_path_along_best_axis_1e-16_ohm_m2": 11.4, "resistivity_times_mean_free_path_along_worst_axis_1e-16_ohm_m2": 22.2}, "ground_state": {"method": "r²SCAN", "program": "dft", "energy_above_hull_meV_per_atom": 10, "magnetic_order": "none"}, "notes_on_the_results": {"notes": ["The plasma frequency is 5.83 eV in the ab plane and 4.15 along c, with a root mean square of 5.33. On their own k-mesh, these sums have 0.48 states per eV and atom at the Fermi level.", "The resistivity times λ is 11.4 × 10⁻¹⁶ Ω m² in the ab plane and 22.2 along c, with a harmonic mean of 13.6.", "The remaining notes are on the crystal's structure and ground state.", "Learned potentials relaxed some other structures of this formula and put them higher, and DFT didn't calculate them, so one may still be lower."]}, "run_times": {"this_property": ["r²SCAN single point with band energies, 2 runs (8 atoms, 243 k-points): 14 s (bands at 48 k-points) and 16 s (bands at 108 k-points) on 4 vCPUs (AMD EPYC).", "r²SCAN single point with band energies, 3 runs (8 atoms, 243 k-points): from 8 s (bands at 264 k-points) to 10 s (bands at 320 k-points) on 16 vCPUs (AMD EPYC), summing to 26 s.", "BoltzTraP2, band interpolation and Boltzmann transport, 3 runs (8 atoms, 7 bands): from 8 s (48 irreducible k-points) to 9 s (264 irreducible k-points) on 4 vCPUs (Intel Xeon), summing to 25 s.", "Together these used 11 vCPU-minutes."]}}